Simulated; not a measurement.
{"formula": "CaLaRu2Si4", "space_group": "Pm", "property": "optical response and colour of a metal", "method": {"name": "r²SCAN", "program": "dft", "known_error": "In our tests on 21 metals, its reflectance near 633 nm missed the measured one by 4 percentage points in the median, but by 19 to 28 in copper, TiN and AuAl₂, and in an earlier test by 38 in VN."}, "notes": ["The spectrum is that of independent particles, without local fields or spin–orbit coupling. The free electrons' damping isn't calculated, but taken as 0.1 eV. The transitions between bands are smeared by 0.1 eV, and their lifetimes, which would smooth peaks and dips, are left out.", "A reflectance is a flat surface's at normal incidence, and the colour is that of its mirror reflection in daylight. They and ε are means over polarisations. The film is free-standing and has that mean ε, and the sunlight is AM1.5G. The sphere is far smaller than the wavelength, and a value for a range is a mean over photon energy.", "r²SCAN misplaces the f levels of La, so the transitions from or to them are unreliable.", "The lowest plasmon is taken as the first energy at which ε₁ rises through zero with an ε₂ under 2, or under 5 if that zero is sharp. The strongest peak of energy loss can lie far higher. Over 8 eV ε₁ often grazes zero, so the plasmon can be many eV wide, and another zero could have counted. Its energy hasn't been tested against measurement."], "values": {"unscreened_plasma_energy_of_free_electrons_eV": 3.11, "least_unscreened_plasma_energy_over_polarisations_eV": 2.05, "polarisation_of_plasmon_and_onset": "in the direction in which the crystal conducts best", "lowest_plasmon_eV": 16.12, "interband_onset_eV": null, "reflectance_percent": {"450 nm": 42, "550 nm": 42, "633 nm": 43, "650 nm": 43}, "permittivity_at_633_nm": {"ε1": 4.6, "ε2": 14}, "interband_ε2": {"0.5 eV": 53, "0.75 eV": 33, "1 eV": 22, "1.25 eV": 16, "1.5 eV": 16, "2 eV": 14, "3 eV": 14, "5 eV": 8.3}, "colour_CIELAB": {"L*": 71, "a*": 0, "b*": 0, "C*": 0}, "sunlight_absorbed_by_an_opaque_piece_percent": 51, "daylight_through_a_10_nm_film_percent": 32, "width_of_hyperbolic_range_eV": 0.0, "absorption_of_a_small_sphere_in_water_um2_per_um3": {"400 to 700 nm": 14, "700 to 1350 nm": 7.6}, "mean_interband_ε2_from_800_to_2500_nm": 25}, "structure": {"cell": {"a": 4.532, "b": 4.041, "c": 8.321, "beta": 102.53}, "sites": [["Ca", "1a", 0, 0, 0], ["La", "1b", 0.1692, 0.5, 0.3981], ["Ru", "1a", 0.7042, 0, 0.5903], ["Ru", "1b", 0.4647, 0.5, 0.8148], ["Si", "1a", 0.253, 0, 0.6974], ["Si", "1a", 0.6202, 0, 0.2908], ["Si", "1b", 0.5507, 0.5, 0.1084], ["Si", "1b", 0.9153, 0.5, 0.7118]], "relaxed_in": "r²SCAN", "starting_structure": "a calculated one from the Open Quantum Materials Database"}, "ground_state": {"method": "r²SCAN", "program": "dft", "energy_above_hull_meV_per_atom": 4, "magnetic_order": "none"}, "notes_on_the_results": {"notes": ["The free electrons' plasma energy is 3.11 eV (3.7 along b, 3.4 nearly perpendicular to the bc plane and 2.0 at 3° from c). The plasmon is given for light polarised in the direction in which the crystal conducts best. That polarisation's ε₁ first rises through zero at 1.31 eV, but with an ε₂ of 15 that is too damped to count as a plasmon. The lowest zero that is sharp, or has little loss, is the plasmon at 16.12 eV.", "For light polarised in the direction in which the crystal conducts best, the ε₂ of the transitions between bands is already over 1 at 0.3 eV, the lowest energy that is looked at, so no onset is given. A clear window, in which it stays under 1 just above the plasmon, is looked for only where the plasmon lies under 5 eV.", "At 633 nm, depending on the polarisation, the reflectance runs from 39 to 48%, a contrast of 10 points by the unrounded values.", "The absorption of a small sphere of it in water has no strong, clear peak between 0.5 and 5 eV, but rises to 53 μm² per μm³ by 5 eV. The sphere's plasmon needs ε₁ near −3.5 and a small ε₂.", "From 3.22 eV to 6.74 eV, ε₁ is negative for one polarisation and positive for another, and that is the widest of several such stretches. But to count as hyperbolic it has to be larger in size than ε₂ in both, and no such range is 0.05 eV wide. Within that stretch it comes nearest at 6.19 eV, where ε is −1.3 + 6.4i at 25° from c and 1.6 + 8.2i at 12° from a."]}, "run_times": {"this_property": ["r²SCAN single point with independent-particle optics (8 atoms, 450 k-points, 71 empty bands, k·p interpolation between the k-points): 46 min on 4 vCPUs (AMD EPYC)."]}}